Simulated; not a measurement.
{"formula": "C14H9BrN2", "space_group": "P2_1", "property": "orbital make-up of the electronic states", "method": {"name": "r²SCAN+rVV10, with Löwdin's projections of the states", "program": "our DFT code", "known_error": "In our tests on 61 crystals, our DFT code and VASP agreed within 0.05 eV on a centre and 1 point on a share nine times in ten, but another choice of orbitals often changes a share by 10 to 60% of itself, and typically moves a centre by 0.1 eV, or by 0.3 for an early metal's d and 0.7 for a metal's p."}, "notes": ["Our DFT code projects the states on free atoms' orbitals, made orthogonal by Löwdin's method, and our own script averages over energy, so counts and shares are approximate.", "A shell's centre is the mean energy of the middle 80% of its filled states, over all its element's atoms, and its marks are the means around their 10% and 90% points. Its count includes its share of the bonds, so a formally empty shell has one too.", "What a shell has below the lowest energy that is counted, as in the 2s bands of N, O and F, is left out, so its count can be short.", "Energies are from the valence-band top, and states are counted down to −12 eV. A shell may have gaps between its marks, so its centre is a mean and needn't be a level. Weight in a distant band can pull a mark far out, and the centre too.", "The shares of the highest filled and the lowest empty state are means over any states that are degenerate with them. Those within 0.3 eV can differ, since a flatter band nearby can outweigh that state.", "The rest of the states lies in shells that aren't named, such as most elements' outer s, or in no orbital, as between the atoms.", "These states are calculated without spin–orbit coupling, which would split Br 4p.", "The remaining notes are on the crystal's structure and ground state.", "In a crystal of molecules, the gap in r²SCAN+rVV10 was typically 35 to 45% narrower than by G₀W₀ in our tests."], "values": {"filled_shells": {"C 2p": {"electrons_per_atom": 2.8, "centre_eV": -4.81, "lower_mark_eV": -9.6, "upper_mark_eV": -0.8}, "H 1s": {"electrons_per_atom": 0.7, "centre_eV": -5.72, "lower_mark_eV": -9.7, "upper_mark_eV": -2.9}, "N 2p": {"electrons_per_atom": 3.5, "centre_eV": -3.68, "lower_mark_eV": -9.3, "upper_mark_eV": -0.4}, "Br 4p": {"electrons_per_atom": 5.0, "centre_eV": -2.39, "lower_mark_eV": -5.6, "upper_mark_eV": -0.8}}, "shares_within_0.3_eV_of_the_valence_band_top_percent": {"C 2p": 65, "N 2p": 19, "Br 4p": 10, "H 1s": 1, "the rest": 5}, "shares_within_0.3_eV_of_the_conduction_band_bottom_percent": {"C 2p": 60, "N 2p": 35, "Br 4p": 1, "the rest": 3}, "shares_of_the_highest_filled_state_percent": {"C 2p": 78, "Br 4p": 16, "N 2p": 5, "the rest": 1}, "shares_of_the_lowest_empty_state_percent": {"C 2p": 61, "N 2p": 35, "Br 4p": 1, "the rest": 3}}, "structure": {"cell": {"a": 9.373, "b": 4.894, "c": 12.175, "beta": 105.65}, "sites": [["C", "2a", 0.0299, 0, 0.3806], ["C", "2a", 0.0422, 0.2519, 0.8224], ["C", "2a", 0.0864, 0.1164, 0.9284], ["C", "2a", 0.1007, 0.0722, 0.2944], ["C", "2a", 0.1104, 0.1791, 0.7353], ["C", "2a", 0.1933, 0.9176, 0.9472], ["C", "2a", 0.216, 0.2855, 0.3137], ["C", "2a", 0.2192, 0.9723, 0.7549], ["C", "2a", 0.2569, 0.4379, 0.415], ["C", "2a", 0.2587, 0.8477, 0.8597], ["C", "2a", 0.2876, 0.3397, 0.2288], ["C", "2a", 0.3654, 0.6387, 0.4299], ["C", "2a", 0.395, 0.541, 0.244], ["C", "2a", 0.4346, 0.692, 0.3445], ["H", "2a", 0.0353, 0.1699, 0.9954], ["H", "2a", 0.0593, 0.1021, 0.463], ["H", "2a", 0.2045, 0.4022, 0.483], ["H", "2a", 0.2263, 0.8135, 0.0288], ["H", "2a", 0.2579, 0.2213, 0.1509], ["H", "2a", 0.27, 0.9199, 0.6877], ["H", "2a", 0.396, 0.7559, 0.5084], ["H", "2a", 0.4492, 0.5785, 0.1771], ["H", "2a", 0.4818, 0.3503, 0.6442], ["N", "2a", 0.0632, 0.9479, 0.1943], ["N", "2a", 0.0723, 0.3106, 0.6333], ["Br", "2a", 0.406, 0.5714, 0.8921]], "relaxed_in": "r²SCAN+rVV10", "starting_structure": "a measured one from the Crystallography Open Database"}, "ground_state": {"method": "r²SCAN+rVV10", "program": "our DFT code", "energy_above_hull_meV_per_atom": 266, "magnetic_order": "none"}, "notes_on_the_results": {"notes": ["The remaining notes are on the crystal's structure and ground state.", "Its volume ends 6% smaller than in the measured structure from which it began. The calculation leaves out thermal and zero-point expansion."]}, "run_times": {"this_property": ["Our DFT code, r²SCAN+rVV10 single point with density of states (52 atoms, 45 k-points, 360-point k-mesh for the density of states): 2.4 min on 16 vCPUs (AMD EPYC)."]}}